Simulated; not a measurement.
{"material": "amorphous SiO₂/largely crystalline HfO₂ with an oxide layer of 75% Ca and 25% La", "family": "dipole layers between amorphous silica and largely crystalline hafnia", "design": {"dopant": "La", "codopant": "Ca", "share": 75}, "added_cations_1e14_per_cm2": {"Ca": 5.44, "La": 1.81}, "method": "Learned potentials made this structure. NEP89 quenched the two films, and PET-MAD relaxed them, and then, with every mass set to 25 u, melted the middle of the stack at 5000 K, held it at 3200 K for 4.5 ps, cooled it to 1400 K in 9 ps and then to 100 K, and relaxed it. r²SCAN at 500 eV (PAW, Γ point, dipole correction) then relaxed it for up to 12 steps, towards 0.12 eV/Å. Atoms tagged 0 stayed where the potentials put them, and those tagged 2 moved as one body. The undoped stacks' and crystalline oxides' values were calculated beforehand in the DFT code, with the same PAW files. A threshold shift is the vacuum step of a blank, which is the same stack with a layer of HfO₂, less this stack's.", "check_against_measurements": "This method missed its check: for six elements, differences between mean shifts were 0.32 V off, where 0.25 was allowed and predicting no change gives 0.44. That supports a large change's direction, and not its size. The other quantities are unchecked. No measured shift was compared for Ca.", "limits": "There is no silicon channel, gate metal or fixed charge, and the layer was put at the interface by hand. The potentials have no explicit long-range electrostatics. PET-MAD's energies favour large dipoles more than r²SCAN's do, so it probably exaggerates differences between layers. The slab's free faces can set its gap. The melt's height is fixed by an assumed volume for each oxide, which the added thickness mostly repeats.", "note": "This is one small glass. Its step scatters from glass to glass by 0.6 to 1.2 V, depending on the layer, so only the mean of many is a prediction. A state's shares are as the DFT code divides it among the atoms, and another division would give other shares.", "zero_of_the_shifts": "The blank only adds HfO₂ to HfO₂, which should shift nothing, yet its vacuum step lies 0.26 ± 0.05 V from that of the stack with no layer, for an unknown cause. So the zero of these shifts is unsure by about that much, and those from the blank were mostly more negative than the measured ones.", "threshold_shift_of_all_cells_V": {"mean": -0.811, "standard_error": 0.077, "cells": 128, "mean_from_the_stack_with_no_layer": -0.547}, "r2SCAN": {"vacuum_step_hafnia_less_silica_eV": -0.128, "slab_gap_eV": 3.834, "highest_filled_state_shares": {"O": 0.96, "Si": 0.0, "Hf": 0.04, "Ca": 0.0, "La": 0.0}, "lowest_empty_state_shares": {"O": 0.6, "Si": 0.05, "Hf": 0.25, "Ca": 0.07, "La": 0.04}, "threshold_shift_V": -0.646, "largest_force_left_eV_per_angstrom": 0.091, "dopants": {"Ca": {"effective_coordination_number": 4.85, "oxygen_bond_angstrom": 2.375, "share_of_its_oxygens_on_Si": 0.68, "share_of_its_oxygens_on_Hf": 0.55}, "La": {"effective_coordination_number": 5.22, "oxygen_bond_angstrom": 2.431, "share_of_its_oxygens_on_Si": 0.64, "share_of_its_oxygens_on_Hf": 0.45}}, "Si_O_Si_bridges": 37, "oxygens_on_one_Si": 22, "O_O_bonds": 0}, "structure_from_the_learned_potentials": {"cell_angstrom": [10.5, 10.5, 29.0], "elements": "O O O O O O Si O O O O Si O Si O O O O O O Si Si O O O Si O O Si Si O O Si O O O Si Si O O O Si O Si O Si O O O O O Si Si Si O O Si Si O Si O Si O Si O O O Si O O O Si O O O Hf O O O Hf Hf Hf O O O Hf Hf O O O O O O O O O O O Hf O O Hf O Hf O Hf O O Hf Hf O O Hf O O Hf Hf Hf O O O O O Hf Hf Hf O O O O O O Hf O O O Hf Hf O O Hf Hf O O O Ca O O La O O Ca O Ca O Ca O La O Ca Ca", "tags": "10001101011011010100010001101011110100110100101110011000110110110010001012112222121121221212222111111221211221212112211222212111121221121112221211111111111111111", "positions_angstrom": [[2.297, 2.122, 17.8], [0.661, 9.747, 8.2], [6.392, 0.08, 5.936], [7.056, 6.276, 7.825], [0.062, 1.572, 10.989], [6.503, 4.536, 9.744], [3.548, 4.322, 8.447], [5.058, 5.328, 13.926], [1.014, 5.761, 5.577], [2.557, 8.056, 9.302], [0.169, 8.311, 14.17], [2.032, 4.522, 5.876], [6.015, 8.048, 13.124], [6.974, 9.66, 9.941], [0.21, 8.219, 6.082], [8.594, 2.298, 9.507], [8.786, 9.761, 6.925], [3.826, 5.278, 9.71], [6.623, 9.384, 8.35], [3.448, 2.837, 9.094], [7.683, 5.137, 8.756], [6.42, 9.43, 13.904], [4.848, 4.446, 7.478], [6.923, 8.059, 6.0], [3.56, 4.6, 5.224], [10.32, 6.245, 9.581], [5.331, 6.51, 11.198], [0.083, 6.417, 7.989], [1.928, 9.494, 9.248], [8.781, 2.547, 7.95], [7.256, 8.235, 10.757], [4.051, 0.301, 16.299], [4.261, 4.12, 13.292], [4.552, 2.622, 13.838], [0.452, 0.403, 5.822], [0.064, 5.811, 13.312], [10.4, 6.648, 6.379], [6.131, 1.59, 6.503], [0.627, 5.063, 10.334], [9.79, 9.424, 19.125], [1.228, 3.154, 5.427], [1.2, 0.647, 11.745], [7.602, 1.926, 7.062], [0.953, 1.858, 6.388], [0.024, 7.523, 10.514], [5.069, 4.354, 5.871], [8.73, 5.776, 9.79], [5.862, 0.052, 10.562], [4.86, 3.919, 11.698], [2.431, 1.623, 6.998], [10.278, 2.245, 7.442], [10.26, 6.769, 14.595], [8.933, 1.364, 10.775], [3.51, 1.493, 8.19], [5.62, 2.829, 5.551], [5.017, 1.381, 7.656], [0.741, 9.828, 14.352], [5.205, 5.042, 10.584], [8.871, 6.285, 5.892], [6.626, 7.215, 11.886], [1.382, 9.866, 10.776], [7.275, 6.494, 6.234], [8.158, 2.067, 11.984], [0.262, 0.169, 18.977], [2.263, 4.556, 7.488], [8.531, 4.134, 7.818], [8.507, 10.336, 10.33], [10.399, 9.663, 6.755], [6.222, 5.468, 5.479], [3.064, 0.186, 8.999], [10.213, 3.166, 13.627], [7.186, 9.444, 6.814], [5.458, 1.492, 17.947], [4.057, 10.274, 23.763], [2.314, 9.807, 14.404], [5.86, 7.851, 19.386], [9.294, 2.627, 21.762], [7.554, 7.834, 23.718], [7.559, 10.276, 23.766], [5.805, 3.875, 23.346], [5.858, 2.435, 19.718], [7.556, 1.216, 22.241], [7.24, 0.938, 16.12], [4.578, 9.351, 18.583], [4.055, 2.581, 23.713], [5.972, 10.117, 17.021], [4.06, 6.461, 22.24], [9.306, 0.097, 21.952], [5.241, 0.033, 13.648], [4.054, 5.024, 23.771], [10.184, 4.167, 19.026], [2.3, 2.621, 21.76], [0.56, 5.021, 23.776], [9.302, 7.875, 21.76], [5.808, 0.098, 21.948], [7.602, 3.731, 15.217], [0.796, 6.057, 15.633], [5.673, 6.732, 17.715], [0.462, 5.449, 17.74], [7.508, 6.808, 20.068], [0.49, 6.682, 20.007], [5.809, 9.126, 23.338], [5.802, 2.624, 21.758], [3.54, 0.903, 14.43], [7.555, 5.026, 23.775], [9.235, 2.572, 19.573], [2.032, 2.274, 14.949], [0.55, 2.579, 23.716], [9.304, 3.876, 23.35], [3.494, 0.658, 18.376], [5.808, 5.345, 21.956], [2.38, 5.879, 17.982], [7.556, 6.464, 22.246], [4.168, 1.303, 20.115], [4.87, 4.081, 19.524], [2.31, 9.123, 23.338], [0.56, 6.458, 22.243], [6.676, 2.859, 16.674], [4.234, 6.738, 19.921], [2.316, 7.87, 21.754], [7.549, 2.582, 23.718], [4.064, 7.832, 23.711], [9.308, 5.349, 21.963], [4.319, 5.34, 18.205], [4.056, 1.212, 22.238], [0.88, 1.893, 16.547], [8.768, 6.961, 15.124], [7.599, 1.435, 20.179], [1.714, 10.064, 18.555], [0.565, 7.829, 23.71], [9.962, 1.244, 17.965], [2.308, 5.343, 21.953], [9.307, 9.127, 23.343], [2.682, 4.504, 13.209], [9.638, 6.965, 17.721], [0.558, 10.27, 23.769], [9.294, 7.586, 19.611], [1.104, 4.202, 14.434], [7.546, 3.216, 18.421], [2.304, 0.095, 21.95], [0.555, 1.211, 22.243], [2.306, 3.874, 23.346], [7.196, 9.012, 18.178], [5.809, 7.873, 21.754], [6.392, 8.879, 15.476], [9.366, 8.736, 11.929], [5.215, 4.263, 16.705], [0.222, 0.046, 12.965], [9.252, 4.401, 11.894], [7.742, 6.198, 12.402], [0.355, 3.765, 16.402], [4.839, 1.517, 11.629], [0.002, 0.101, 15.582], [8.831, 8.876, 16.473], [7.918, 9.88, 13.542], [2.358, 7.889, 19.472], [2.593, 1.2, 12.316], [6.6, 5.98, 15.329], [0.336, 1.259, 20.158], [8.522, 1.573, 14.155], [2.236, 6.716, 10.972]]}, "structure_after_r2SCAN": {"cell_angstrom": [10.5, 10.5, 29.0], "elements": "O O O O O O Si O O O O Si O Si O O O O O O Si Si O O O Si O O Si Si O O Si O O O Si Si O O O Si O Si O Si O O O O O Si Si Si O O Si Si O Si O Si O Si O O O Si O O O Si O O O Hf O O O Hf Hf Hf O O O Hf Hf O O O O O O O O O O O Hf O O Hf O Hf O Hf O O Hf Hf O O Hf O O Hf Hf Hf O O O O O Hf Hf Hf O O O O O O Hf O O O Hf Hf O O Hf Hf O O O Ca O O La O O Ca O Ca O Ca O La O Ca Ca", "tags": "10001101011011010100010001101011110100110100101110011000110110110010001012112222121121221212222111111221211221212112211222212111121221121112221211111111111111111", "positions_angstrom": [[2.465, 2.245, 17.867], [0.661, 9.747, 8.2], [6.392, 0.08, 5.936], [7.056, 6.276, 7.825], [0.07, 1.635, 11.01], [6.498, 4.546, 9.736], [3.548, 4.322, 8.447], [5.204, 5.401, 13.916], [1.014, 5.761, 5.577], [2.538, 8.078, 9.362], [0.228, 8.436, 14.285], [2.032, 4.522, 5.876], [5.989, 8.162, 13.117], [6.98, 9.742, 9.932], [0.21, 8.219, 6.082], [8.587, 2.325, 9.508], [8.786, 9.761, 6.925], [3.835, 5.3, 9.698], [6.623, 9.384, 8.35], [3.448, 2.837, 9.094], [7.683, 5.137, 8.756], [6.447, 9.526, 13.908], [4.848, 4.446, 7.478], [6.923, 8.059, 6.0], [3.56, 4.6, 5.224], [10.309, 6.266, 9.582], [5.383, 6.547, 11.194], [0.083, 6.417, 7.989], [1.914, 9.518, 9.274], [8.781, 2.547, 7.95], [7.237, 8.332, 10.766], [4.175, 0.461, 16.375], [4.345, 4.221, 13.317], [4.607, 2.722, 13.865], [0.452, 0.403, 5.822], [0.135, 5.937, 13.383], [10.4, 6.648, 6.379], [6.131, 1.59, 6.503], [0.633, 5.105, 10.352], [9.958, 9.584, 19.283], [1.228, 3.154, 5.427], [1.217, 0.715, 11.761], [7.602, 1.926, 7.062], [0.953, 1.858, 6.388], [-0.008, 7.55, 10.51], [5.069, 4.354, 5.871], [8.728, 5.778, 9.793], [5.895, 0.199, 10.502], [4.868, 3.985, 11.707], [2.431, 1.623, 6.998], [10.278, 2.245, 7.442], [10.359, 6.882, 14.685], [8.941, 1.435, 10.8], [3.51, 1.493, 8.19], [5.62, 2.829, 5.551], [5.017, 1.381, 7.656], [0.792, 9.96, 14.418], [5.217, 5.085, 10.576], [8.871, 6.285, 5.892], [6.633, 7.312, 11.904], [1.353, 9.928, 10.785], [7.275, 6.494, 6.234], [8.203, 2.172, 12.016], [0.447, 0.317, 19.117], [2.263, 4.556, 7.488], [8.531, 4.134, 7.818], [8.518, 10.401, 10.354], [10.399, 9.663, 6.755], [6.222, 5.468, 5.479], [3.064, 0.186, 8.999], [10.296, 3.28, 13.675], [7.186, 9.444, 6.814], [5.644, 1.62, 18.042], [4.307, 10.456, 23.897], [2.367, 9.956, 14.508], [6.09, 8.019, 19.466], [9.543, 2.809, 21.895], [7.803, 8.016, 23.851], [7.809, 10.459, 23.9], [6.054, 4.057, 23.479], [6.079, 2.552, 19.839], [7.806, 1.398, 22.374], [7.345, 1.088, 16.132], [4.743, 9.491, 18.663], [4.305, 2.763, 23.846], [6.106, 10.262, 17.048], [4.309, 6.643, 22.374], [9.556, 0.279, 22.086], [5.281, 0.145, 13.652], [4.304, 5.206, 23.905], [10.358, 4.336, 19.108], [2.549, 2.803, 21.894], [0.81, 5.203, 23.909], [9.551, 8.057, 21.894], [6.058, 0.28, 22.082], [7.746, 3.902, 15.326], [0.925, 6.174, 15.695], [5.89, 6.867, 17.819], [0.673, 5.59, 17.823], [7.745, 7.01, 20.178], [0.752, 6.837, 20.155], [6.059, 9.308, 23.472], [6.052, 2.806, 21.891], [3.628, 1.019, 14.529], [7.804, 5.208, 23.909], [9.458, 2.728, 19.704], [2.12, 2.387, 15.009], [0.8, 2.761, 23.85], [9.553, 4.058, 23.484], [3.683, 0.812, 18.495], [6.058, 5.527, 22.09], [2.595, 5.988, 18.086], [7.806, 6.646, 22.379], [4.386, 1.444, 20.23], [5.136, 4.218, 19.638], [2.56, 9.305, 23.472], [0.81, 6.64, 22.377], [6.856, 3.002, 16.786], [4.484, 6.892, 20.034], [2.565, 8.052, 21.887], [7.799, 2.765, 23.852], [4.313, 8.014, 23.845], [9.558, 5.531, 22.097], [4.54, 5.481, 18.348], [4.306, 1.394, 22.372], [1.019, 2.026, 16.65], [8.877, 7.042, 15.263], [7.838, 1.599, 20.311], [1.896, 10.208, 18.697], [0.815, 8.011, 23.844], [10.148, 1.375, 18.09], [2.558, 5.525, 22.087], [9.557, 9.31, 23.477], [2.769, 4.634, 13.276], [9.91, 7.148, 17.848], [0.808, 10.452, 23.903], [9.562, 7.724, 19.762], [1.188, 4.305, 14.5], [7.758, 3.33, 18.515], [2.554, 0.277, 22.083], [0.805, 1.393, 22.376], [2.556, 4.057, 23.48], [7.35, 9.185, 18.191], [6.059, 8.056, 21.887], [6.434, 9.008, 15.485], [9.374, 8.786, 11.95], [5.398, 4.412, 16.812], [0.265, 0.119, 13.006], [9.286, 4.51, 11.985], [7.821, 6.384, 12.436], [0.507, 3.892, 16.486], [4.844, 1.575, 11.67], [0.054, 0.26, 15.633], [9.018, 8.969, 16.615], [7.939, 9.963, 13.508], [2.61, 8.04, 19.595], [2.613, 1.264, 12.321], [6.681, 6.093, 15.41], [0.555, 1.42, 20.283], [8.628, 1.631, 14.196], [2.207, 6.722, 11.006]]}, "run_times": ["melt and quench of 2 cells with the learned potential PET-MAD, 64 runs (161 atoms): 1,942 to 5,912 s each on 4 vCPUs (AMD EPYC, Intel Xeon).", "r²SCAN relaxation, 128 runs (161 atoms): 113 to 760 s each on 16 vCPUs (AMD EPYC, Intel Xeon).", "HSE06 single point, 4 runs (161 atoms): 579 to 783 s each on 16 vCPUs (AMD EPYC, Intel Xeon)."]}